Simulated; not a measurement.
{"title": "The residual resistivity of amorphous W2N", "composition, at.%": {"W": 66.7, "N": 33.3}, "the perfect crystal": "W2N (fcc metal with ordered N in half of its octahedral holes), I4_1/amd (141)", "series": ["The residual resistivity of amorphous W–N", "The residual resistivity of W2N (fcc metal with ordered N in half of its octahedral holes) as it loses its order", "The residual resistivity of amorphous nitrides"], "method": "The Kubo–Greenwood formula, summed by our own script on the levels and velocities of plane-wave PAW DFT in VASP 6.6.1, in r²SCAN, PBEsol and LDA, all on structures that PBEsol relaxed at 520 eV on 2×2×2 k-points. Each method has one self-consistent run on each cell, on 8 other inequivalent k-points, at 400 eV, with a Gaussian smearing of 0.1 eV and the PBE PAW datasets N and W. The runs have no spin, and no moments were tried. A periodic cell conducts perfectly by itself, so each one's conductivity, as a mean over directions, was summed with an added scattering rate η of 0.1 to 0.5 eV (a Lorentzian's half width), and fitted to 1/(ρ + aη) + cη. The result is the cells' mean ρ, and the extrapolation is our own. The atoms are at rest, so it leaves out phonons, as well as grain boundaries, surfaces, spin–orbit coupling and localisation beyond the cell.", "structures found by": "Three glasses of 141 atoms in a cube were quenched on the learned potential PET-MAD-XS, which has no spin, with every mass set to 40 u. Each random packing was held at 4200 K for 4 ps, cooled to 1260 K at a fixed volume, in 20 ps, and then further at zero pressure. The learned potential PET-MAD relaxed its atoms, and PBEsol then relaxed those and its volume. That is a far faster quench than any real one, and a deposited film may be less dense, differently ordered, partly crystalline or of several phases.", "our tests": "We haven't tested the size of the glass's cell, or the speed of its quench.", "lab check": "This method missed its lab check on glasses. r²SCAN (or PBEsol, for one with moments) was off by a factor of 1.5 on average, where our limit for passing is 1.35, against the measured resistivities of 14 amorphous alloys of transition metals with Si, Al or N. It was too low for 12 of them, and sevenfold too low for the richest in Si. It also put two of Ti with Si in the wrong order, among three pairs that differ only in composition. All were of two elements, only one had N, and none had Cu, Ru, Rh, Ir, B, C, O or two transition metals.", "results": {"r²SCAN": {"the residual resistivity, in µΩ·cm": 189, "the same from each cell alone, µΩ·cm": [190, 200, 176], "the same from η of 0.2 to 0.6 eV, µΩ·cm": 187, "states at the Fermi level, per eV and atom": 0.46, "the perfect crystal's states there": 0.56, "energy over the perfect crystal, eV per atom": 0.157}, "PBEsol": {"the residual resistivity, in µΩ·cm": 178, "the same from each cell alone, µΩ·cm": [178, 189, 167], "the same from η of 0.2 to 0.6 eV, µΩ·cm": 177, "states at the Fermi level, per eV and atom": 0.5, "the perfect crystal's states there": 0.6, "energy over the perfect crystal, eV per atom": 0.193}, "LDA": {"the residual resistivity, in µΩ·cm": 176, "the same from each cell alone, µΩ·cm": [176, 187, 164], "the same from η of 0.2 to 0.6 eV, µΩ·cm": 175, "states at the Fermi level, per eV and atom": 0.5, "the perfect crystal's states there": 0.6, "energy over the perfect crystal, eV per atom": 0.211}}, "the methods' range, as % of their mean": 7, "each element's rough share of the states at the Fermi level within the atoms' spheres, in r²SCAN, %": {"W": 93, "N": 7}, "the relaxed cells, in PBEsol": {"density, g/cm³": 16.3, "the perfect crystal's density, g/cm³": 17.8, "swelling over the perfect crystal with as many atoms, % by volume (unsure by 0.5 points or more)": 9.1, "shortest and typical distance from an atom of the first element to the nearest of the second, Å": {"N–N": [2.4, 2.64], "N–W": [1.89, 2.01], "W–W": [2.47, 2.66]}}, "the first cell": {"vectors, Å": [[12.209, 0.0, 0.0], [0.0, 12.209, 0.0], [0.0, 0.0, 12.209]], "atoms, Å": [["N", 4.73, 11.71, 2.74], ["N", 7.34, 2.53, 11.62], ["N", 2.83, 1.47, 7.06], ["N", 1.79, 6.12, 9.11], ["N", 1.26, 7.17, 4.0], ["N", 6.11, 10.23, 10.86], ["N", 8.58, 7.76, 11.72], ["N", 3.62, 5.23, 1.22], ["N", 7.56, 0.46, 9.56], ["N", 5.36, 5.47, 7.54], ["N", 9.51, 9.67, 1.18], ["N", 5.22, 11.24, 5.82], ["N", 1.26, 8.68, 6.16], ["N", 0.37, 4.25, 9.82], ["N", 7.57, 2.29, 7.14], ["N", 10.19, 6.27, 2.37], ["N", 0.88, 10.58, 8.33], ["N", 12.03, 4.46, 4.03], ["N", 3.37, 8.23, 9.18], ["N", 4.88, 0.27, 9.5], ["N", 4.42, 3.87, 11.14], ["N", 9.35, 3.72, 9.74], ["N", 5.98, 3.43, 2.45], ["N", 7.56, 11.73, 2.4], ["N", 0.09, 0.01, 0.75], ["N", 7.39, 4.73, 5.85], ["N", 11.85, 5.68, 11.81], ["N", 9.17, 0.31, 11.52], ["N", 2.73, 11.9, 5.16], ["N", 4.9, 1.6, 0.76], ["N", 5.24, 1.46, 4.24], ["N", 1.9, 3.29, 11.86], ["N", 0.05, 4.26, 1.59], ["N", 10.46, 10.85, 5.52], ["N", 7.76, 1.99, 3.33], ["N", 9.43, 3.83, 2.95], ["N", 8.56, 0.21, 6.0], ["N", 9.9, 1.38, 1.32], ["N", 7.4, 5.3, 9.43], ["N", 9.78, 7.16, 4.66], ["N", 1.23, 1.07, 2.85], ["N", 5.4, 2.88, 8.74], ["N", 6.43, 5.2, 0.5], ["N", 6.61, 9.05, 1.23], ["N", 3.01, 2.85, 3.5], ["N", 11.12, 9.3, 11.31], ["N", 9.48, 4.35, 0.4], ["W", 5.3, 8.83, 9.42], ["W", 9.68, 2.14, 4.07], ["W", 1.58, 5.18, 0.6], ["W", 5.0, 8.88, 12.21], ["W", 7.95, 4.51, 11.26], ["W", 7.88, 9.63, 11.9], ["W", 4.69, 9.4, 5.27], ["W", 7.21, 10.99, 6.49], ["W", 5.47, 5.48, 2.4], ["W", 9.05, 3.42, 6.34], ["W", 7.11, 7.01, 0.65], ["W", 11.31, 0.49, 2.62], ["W", 0.08, 9.22, 9.66], ["W", 0.79, 0.54, 4.84], ["W", 4.88, 3.44, 4.33], ["W", 8.27, 6.82, 3.15], ["W", 10.56, 8.31, 2.4], ["W", 1.08, 4.35, 7.88], ["W", 1.12, 8.64, 2.57], ["W", 0.07, 6.08, 2.66], ["W", 12.01, 10.08, 6.66], ["W", 2.23, 9.59, 0.14], ["W", 1.4, 11.89, 11.33], ["W", 10.63, 3.17, 1.51], ["W", 7.0, 8.56, 5.1], ["W", 10.2, 5.19, 4.31], ["W", 11.07, 5.4, 6.96], ["W", 2.5, 4.52, 10.3], ["W", 1.34, 1.66, 0.8], ["W", 0.85, 1.69, 7.48], ["W", 5.83, 3.31, 0.26], ["W", 11.09, 1.24, 11.67], ["W", 11.82, 3.16, 5.65], ["W", 0.97, 3.12, 3.09], ["W", 9.02, 11.62, 4.19], ["W", 6.02, 5.95, 4.87], ["W", 5.65, 8.15, 2.8], ["W", 11.51, 10.29, 0.85], ["W", 0.81, 2.32, 10.17], ["W", 3.44, 1.95, 11.43], ["W", 10.67, 2.84, 8.36], ["W", 2.86, 0.67, 9.25], ["W", 4.58, 5.96, 11.74], ["W", 9.35, 5.67, 8.97], ["W", 3.46, 3.15, 8.08], ["W", 8.72, 1.88, 10.42], ["W", 9.46, 9.06, 5.34], ["W", 3.37, 7.25, 4.16], ["W", 2.0, 10.03, 4.8], ["W", 3.17, 8.61, 7.1], ["W", 7.51, 10.65, 9.36], ["W", 5.93, 3.56, 6.8], ["W", 6.08, 1.2, 2.41], ["W", 4.72, 11.06, 7.89], ["W", 4.28, 11.18, 10.91], ["W", 5.67, 7.43, 7.1], ["W", 3.23, 0.83, 3.55], ["W", 1.44, 11.34, 2.14], ["W", 10.64, 7.85, 7.68], ["W", 7.63, 3.99, 3.86], ["W", 4.49, 0.94, 6.05], ["W", 9.76, 10.36, 8.06], ["W", 3.84, 6.33, 8.73], ["W", 2.55, 10.0, 9.46], ["W", 7.17, 7.2, 10.18], ["W", 10.86, 3.97, 11.05], ["W", 12.04, 6.25, 9.82], ["W", 3.6, 5.3, 6.23], ["W", 1.16, 5.47, 5.16], ["W", 9.11, 11.74, 1.14], ["W", 9.81, 6.34, 0.38], ["W", 2.23, 11.57, 7.09], ["W", 3.11, 7.32, 1.36], ["W", 6.15, 1.13, 8.21], ["W", 3.72, 9.92, 2.64], ["W", 11.83, 7.74, 5.07], ["W", 5.58, 4.64, 9.59], ["W", 2.42, 2.91, 5.52], ["W", 3.76, 12.15, 0.95], ["W", 0.01, 7.65, 0.01], ["W", 8.59, 6.37, 6.17], ["W", 6.33, 11.07, 3.92], ["W", 8.07, 9.53, 2.64], ["W", 1.07, 7.1, 7.4], ["W", 11.82, 12.11, 8.97], ["W", 10.06, 10.97, 10.62], ["W", 7.97, 8.35, 7.83], ["W", 9.78, 8.22, 10.16], ["W", 8.86, 0.73, 7.99], ["W", 7.15, 1.46, 5.21], ["W", 2.34, 7.46, 10.85], ["W", 2.96, 4.88, 3.11], ["W", 11.59, 10.37, 3.83], ["W", 10.78, 0.56, 6.23]]}, "run_times": ["melting and quenching, on the learned potential PET-MAD-XS, 3 runs (141 atoms): 493 to 565 s each on 4 vCPUs (Intel Xeon).", "relaxations with the learned potential PET-MAD, and not DFT, 4 runs (141 to 192 atoms): 22 to 40 s each on 4 vCPUs (AMD EPYC, Intel Xeon).", "PBEsol relaxation, in VASP, 6 runs (141 to 192 atoms): 1,865 to 2,689 s each on 32 vCPUs (AMD EPYC, Intel Xeon).", "r²SCAN single point with optical matrix elements, in VASP, 6 runs (141 to 192 atoms): 789 to 2,046 s each on 32 vCPUs (AMD EPYC, Intel Xeon).", "PBEsol single point with optical matrix elements, in VASP, 6 runs (141 to 192 atoms): 321 to 1,634 s each on 32 vCPUs (AMD EPYC, Intel Xeon).", "LDA single point with optical matrix elements, in VASP, 6 runs (141 to 192 atoms): 632 to 1,587 s each on 32 vCPUs (AMD EPYC, Intel Xeon)."]}